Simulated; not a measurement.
{"formula": "Zr9Pd11", "space_group": "I4/m", "property": "orbital make-up of the electronic states", "method": {"name": "r²SCAN, with Löwdin's projections of the states", "program": "our DFT code", "known_error": "In our tests on 61 crystals, our DFT code and VASP agreed within 0.05 eV on a centre and 1 point on a share nine times in ten, but another choice of orbitals often changes a share by 10 to 60% of itself, and typically moves a centre by 0.1 eV, or by 0.3 for an early metal's d and 0.7 for a metal's p."}, "notes": ["Our DFT code projects the states on free atoms' orbitals, made orthogonal by Löwdin's method, and our own script averages over energy, so counts and shares are approximate.", "A shell's centre is the mean energy of the middle 80% of its filled states, over all its element's atoms, and its marks are the means around their 10% and 90% points. Its count includes its share of the bonds, so a formally empty shell has one too.", "Energies are from the Fermi level, and states are counted down to −12 eV, or −17 for Zr 4d. A shell may have gaps between its marks, so its centre is a mean and needn't be a level. Weight in a distant band can pull a mark far out, and the centre too.", "Densities of states are of both spins, and are converged to about 5%, except beside narrow peaks and in dips. Those at the Fermi level are averaged over about 0.1 eV, so beside a steep edge they take in its tail.", "The rest of the states lies in shells that aren't named, such as most elements' outer s, or in no orbital, as between the atoms. Most metals' empty p shells aren't projected on, so their neighbours' counts and shares take in part of that weight."], "structure": {"cell": {"a": 10.397, "c": 6.811}, "sites": [["Zr", "2a", 0, 0, 0], ["Zr", "8h", 0.0939, 0.3082, 0], ["Zr", "8h", 0.2452, 0.5835, 0], ["Pd", "2b", 0, 0, 0.5], ["Pd", "4d", 0, 0.5, 0.25], ["Pd", "16i", 0.1146, 0.7741, 0.2102]], "relaxed_in": "r²SCAN", "starting_structure": "a calculated one from the Materials Project"}, "values": {"filled_shells": {"Zr 4d": {"electrons_per_atom": 2.9, "centre_eV": -2.57, "lower_mark_eV": -5.0, "upper_mark_eV": -0.3}, "Pd 4d": {"electrons_per_atom": 9.2, "centre_eV": -3.86, "lower_mark_eV": -5.0, "upper_mark_eV": -2.5}}, "states_at_the_fermi_level_per_eV_per_atom": 0.7, "mean_states_per_eV_per_atom_in_ranges_from_the_fermi_level": {"−1.5 to 0 eV": 0.6, "−0.3 to 0 eV": 0.65, "0 to 0.3 eV": 0.86, "0 to 1.5 eV": 0.95}, "shares_at_the_fermi_level_percent": {"Zr 4d": 69, "Pd 4d": 15, "the rest": 17}, "states_at_the_fermi_level_per_eV_per_atom_of_its_element": {"Zr 4d": 1.07, "Pd 4d": 0.19}}, "ground_state": {"method": "r²SCAN", "program": "our DFT code", "energy_above_hull_meV_per_atom": 59, "magnetic_order": "none"}, "notes_on_the_results": {"notes": ["Within 1.5 eV of the Fermi level the density of states, per eV and atom and averaged over about 0.1 eV, is highest (1.20) at +0.70 eV. Within 1.5 eV of the Fermi level it is lowest (0.40) at the lower end of that range."]}, "run_times": {"this_property": ["Our DFT code, r²SCAN single point with density of states (20 atoms, 6×6×6 k-mesh, 12×12×12 k-mesh for the density of states): 64 s on 16 vCPUs (AMD EPYC)."]}}